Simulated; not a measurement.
{"formula": "La2MnSnO6", "space_group": "R-3", "property": "electric field gradients and quadrupole couplings", "method": {"name": "r²SCAN+U (U = 1.7 eV on Mn)", "program": "dft", "known_error": "In our tests on 74 crystals, none a known magnet or with a U, 83 quadrupole couplings lay typically 10% from the measured ones, but small ones can be far off, and in four salts with nearly degenerate d orbitals Fe's Mössbauer splittings were mostly 1.6 to 3 times too large."}, "notes": ["The gradients are for atoms at rest. Vzz is the tensor's principal value of largest size. A coupling is the size of eQVzz/h, for the isotope's tabulated quadrupole moment Q (Stone, IAEA, INDC(NDS)-0833, 2021).", "Spin–orbit coupling is left out, which can move the gradients at and beside Sn. In our tests it moved some heavy elements' by next to nothing, and Bi's in Bi₂Se₃ by over half.", "The gradients are those of the magnetic state, whose order, uneven filling of the orbitals or slight distortion can give a site a gradient or an asymmetry that the structure's symmetry forbids. Where it makes a site's atoms differ, the largest is given. An NQR line leaves out the hyperfine field of that order, which would split it.", "The remaining notes are on the crystal's structure and ground state.", "In our tests on oxides of divalent Mn or Ni, the gap in r²SCAN with a U was mostly too narrow, by up to 1.8 eV.", "r²SCAN+U can choose the wrong magnetic order, or give one to a crystal that really has none."], "values": {"sites": {"La": {"Vzz_1e21_V_per_m2": 17.7, "asymmetry": 0.0, "isotope": "139La", "quadrupole_coupling_size_MHz": 88.4, "highest_NQR_line_MHz": 18.9}, "Mn": {"Vzz_1e21_V_per_m2": 2.0, "asymmetry": 0.01, "Vzz_axis": "along c", "isotope": "55Mn", "quadrupole_coupling_size_MHz": 16.0, "highest_NQR_line_MHz": 4.79}, "Sn": {"Vzz_1e21_V_per_m2": 1.25, "asymmetry": 0.01}, "O": {"Vzz_1e21_V_per_m2": 4.59, "asymmetry": 0.49, "isotope": "17O", "quadrupole_coupling_size_MHz": 2.84, "highest_NQR_line_MHz": 0.816}}}, "structure": {"cell": {"a": 5.813, "c": 13.836}, "sites": [["La", "6c", 0, 0, 0.2534], ["Mn", "3a", 0, 0, 0], ["Sn", "3b", 0, 0, 0.5], ["O", "18f", 0.0141, 0.4136, 0.2507]], "relaxed_in": "r²SCAN+U (U = 1.7 eV on Mn)", "starting_structure": "a calculated one from the Alexandria database"}, "ground_state": {"method": "r²SCAN+U", "program": "dft", "energy_above_hull_meV_per_atom": 20, "magnetic_order": "antiferromagnetic"}, "notes_on_the_results": {"notes": ["By Löwdin's projections, Mn's d orbitals hold 5.24 electrons, and dxy + dx²−y² − (dxz + dyz)/2 − dz² is +0.01, with z along the axis of Vzz. These counts move charge from anions to cations, so they compare only between sites with like neighbours, and to about 0.03 electron. A positive imbalance makes Vzz more positive, but uneven p orbitals, which aren't counted, often outweigh it."]}, "run_times": {"this_property": ["r²SCAN+U single point with electric field gradients (20 atoms, 162 k-points, spin-polarised): 60 s on 16 vCPUs (AMD EPYC).", "r²SCAN+U single point (20 atoms, 162 k-points, spin-polarised): 63 s on 16 vCPUs (AMD EPYC).", "Together these used 33 vCPU-minutes."]}}